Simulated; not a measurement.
{"formula": "NiO", "space_group": "Fm-3m", "property": "magnetic ordering temperature, exchange couplings and magnons", "method": {"name": "r²SCAN linear response, with a classical Monte Carlo", "program": "The DFT code and UppASD 6.0.2"}, "notes": ["The spins are turned slightly, with all the electrons free to relax, and the energy is mapped on E = −Σ J e·e over pairs of unit vectors, so a positive J favours parallel spins.", "The magnons are from linear spin-wave theory without anisotropy.", "The response leaves out the U with which the crystal was relaxed.", "The Curie–Weiss temperature is much rougher than an ordering temperature, and can have the wrong sign where couplings compete.", "A coupling's neighbours are the number of such pairs that an atom of its first site has, on average.", "With the same couplings, quantum spins S would have mean-field and Curie–Weiss temperatures (S + 1)/S times as large as these classical ones.", "The remaining notes are on the crystal's structure and ground state.", "In our tests on oxides of divalent Mn or Ni, the gap in r²SCAN with a U was mostly too narrow, by up to 1.8 eV.", "r²SCAN+U can choose the wrong magnetic order, or give one to a crystal that really has none."], "caution": "The crystal's structure or ground state is in some doubt; see the notes after the results.", "structure": {"cell": {"a": 4.183}, "sites": [["Ni", "4a", 0, 0, 0], ["O", "4b", 0.5, 0.5, 0.5]], "relaxed_in": "r²SCAN+U (U = 2.4 eV on Ni)", "starting_structure": "a measured one from the Crystallography Open Database"}, "values": {"neel_temperature_K": 410, "mean_field_temperature_K": 559, "curie_weiss_temperature_K": -467, "model_keeps_the_order": true, "magnon_bandwidth_meV": 164, "fastest_magnon_speed_km_per_s": 57, "mean_spins_with_what_they_induce_μB": {"Ni": 1.86}, "chief_couplings": [{"pair": "Ni–Ni", "distance_Å": 2.96, "neighbours": 12, "spins": "half opposed", "J_meV": 2.4}, {"pair": "Ni–Ni", "distance_Å": 4.18, "neighbours": 6, "spins": "opposed", "J_meV": -24.5}, {"pair": "Ni–Ni", "distance_Å": 5.92, "neighbours": 12, "spins": "parallel", "J_meV": -0.43}]}, "measured": ["The measured magnetic order is antiferromagnetic, in a type-II pattern (quoted by Daradkeh et al., ACS Omega, 2025).", "The measured Néel temperature is 523 K (quoted by Haupricht et al., arXiv:1210.6675, 2012).", "The measured top of the magnon band is about 117 meV, at 78 K, by inelastic neutron scattering, on a crystal with four domains (Hutchings and Samuelsen, Physical Review B, 1972).", "The measured speed of spin waves is about 37.98 km/s, at 78 K, by inelastic neutron scattering, on a crystal with four domains (Hutchings and Samuelsen, Physical Review B, 1972).", "A real order can be non-collinear, or repeat over a longer distance than any of the few arrangements that are calculated.", "A measured magnon band includes the anisotropy, and may be that of a non-collinear order.", "Measured: Curie-Weiss temperature -1310 K.", "Measured: Néel temperature 250 °C (approximate).", "Measured: Néel temperature 523 K (first-order transition)."], "ground_state": {"method": "r²SCAN+U", "program": "dft", "energy_above_hull_meV_per_atom": 0, "magnetic_order": "antiferromagnetic"}, "notes_on_the_results": {"notes": ["In this calculation it is an insulator.", "All of one atom's couplings add up to: Ni +145 meV. In such a sum each counts as positive where it favours this order. The model fades them out between 7 and 14 Å, and each sum is of the faded ones, though the chief couplings are given whole. In the model, parallel spins lie 133 meV per spin above this order, with the structure held.", "In the model this order is stable against every small turn, so no spiral, canting or other order lies lower.", "The response is on a k-mesh of 500 points, with a smearing of 0.05 eV.", "For Cr, Mn, Fe and Ni, r²SCAN's couplings are usually too strong (judging by Alaei et al., arXiv:2504.15764). Classical spins order too low, which partly hides that in the temperature.", "The remaining notes are on the crystal's structure and ground state.", "The lowest calculated mixture of competing phases rests on the fitted energy of Ni, with which that metal's compounds are usually off by 0.1 eV for each of its atoms, and seldom by over 0.3. Alloys and other metal-rich compounds of Ni are left out in r²SCAN+U, and one of them might lower the mixture."]}, "run_times": {"this_property": ["r²SCAN single point (4 atoms, 500 k-points, spin-polarised, light settings): 4 s on 4 vCPUs (Intel Xeon).", "r²SCAN single point with exchange couplings (4 atoms, 500 k-points, spin-polarised): 92 s on 4 vCPUs (Intel Xeon).", "UppASD, classical Heisenberg Monte Carlo temperature scan with the model's ground state and spin waves (2 spins and 626 couplings per cell, supercells of some thousands of spins): 2.9 min on 2 vCPUs (AMD EPYC).", "Together these used 12 vCPU-minutes."]}}